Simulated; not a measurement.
{"formula": "Ti5Pt", "space_group": "Cmmm", "property": "relaxed structure and formation energy", "method": {"name": "r²SCAN", "program": "dft", "known_error": "On alloys and other crystals with few anions or none in our tests, it missed measured formation enthalpies by 0.05 eV per atom and volumes by 1.5% on average. Its competing phases and elements may have used any of our builds. Put on one zero, their energies agreed within 0.13 meV per atom in nine of ten, but about one magnetic run in fifty ended in another state."}, "notes": ["A learned potential took the relaxation's first steps, and DFT finished it. No distortion of lower symmetry was looked for, except any that an order of spins or orbitals brings, so the crystal may be unstable against one.", "The values with spin–orbit coupling rest on a further run, with no atom moved and the spins started along c. All the others leave it out.", "The hull is built from a list of measured and predicted phases of these elements, in the same method. Most of those were relaxed by a learned potential and then loosely by DFT, which in a few left the potential's cell as it was.", "In our tests the cohesive energies of 22 transition metals missed by 0.4 eV per atom on average, and a compound carries its elements' errors in proportion.", "The states at the Fermi level are averaged over about 0.1 eV.", "A label such as Ti1 counts that element's sites, in the structure's order.", "The formation energy is relative to ω-Ti (lower in r²SCAN than its usual form) and fcc Pt.", "Our list of phases has no other structure of this formula, so none was compared."], "caution": "Some of these results are doubtful; see the notes after them.", "structure": {"cell": {"a": 4.392, "b": 13.716, "c": 3.299}, "sites": [["Ti", "2a", 0, 0, 0], ["Ti", "4i", 0, 0.34, 0], ["Ti", "4j", 0, 0.1725, 0.5], ["Pt", "2c", 0.5, 0, 0.5]], "relaxed_in": "r²SCAN", "before_relaxation": {"source": "a calculated one from the Alexandria database", "space_group": "Cmmm", "cell": {"a": 4.35, "b": 13.686, "c": 3.326}, "sites": [["Ti", "2a", 0, 0, 0], ["Ti", "4i", 0, 0.3421, 0], ["Ti", "4j", 0, 0.177, 0.5], ["Pt", "2c", 0.5, 0, 0.5]]}}, "values": {"formation_energy_eV_per_atom": -0.383, "energy_above_hull_meV_per_atom": 80, "cohesive_energy_eV_per_atom": 5.23, "band_gap_eV": 0.0, "states_at_fermi_level_per_eV_per_atom": 0.73, "unenhanced_sommerfeld_coefficient_mJ_per_K2_per_mol_of_atoms": 1.72, "density_g_per_cm3": 7.26, "volume_Å3_per_atom": 16.56, "magnetic_order": "antiferromagnetic", "kind_of_order_is_decided_in_this_method": true, "net_moment_μB_per_formula_unit": 0.0, "formation_energy_with_spin_orbit_eV_per_atom": -0.384, "band_gap_with_spin_orbit_eV": 0.0, "states_at_fermi_level_with_spin_orbit_per_eV_per_atom": 0.72, "dimensions_of_bonding": 3, "is_polar": false, "nearest_neighbours_Å": {"Ti–Pt": 2.75, "Ti–Ti": 2.75}, "neighbours": {"Ti1": "4 Pt at 2.75 Å and 10 Ti (4 at 2.88, 4 at 3.10 and 2 at 3.30 Å)", "Ti2": "2 Pt at 2.75 Å and 12 Ti at 2.75 to 3.30 Å", "Ti3": "12 Ti at 2.75 to 3.30 Å and 2 Pt at 3.23 Å", "Pt": "12 Ti (8 at 2.75 and 4 at 3.23 Å)"}, "shortest_distances_of_other_pairs_Å": {"Pt–Pt": 3.3}, "lowest_mixture_of_other_formulas": [{"formula": "Ti3Pt", "space_group": "Pm-3n", "share_of_atoms": 0.667, "formation_energy_eV_per_atom": -0.694, "structure_is_from": "the Materials Project"}, {"formula": "Ti", "share_of_atoms": 0.333}], "energy_above_that_mixture_meV_per_atom": 80}, "notes_on_the_results": {"notes": ["Only some starts reach its moments, and DFT often gives such a metal moments that the real one lacks, so this one's may not be real."]}, "run_times": {"relaxation_and_ground_state": ["The learned potential PET-MAD, first guess at the structure, which DFT may not use (6 atoms): 17 s on 4 vCPUs (AMD EPYC).", "r²SCAN single point, 43 runs: from 5 s (6 atoms, 384 k-points, light settings) to 2.2 min (6 atoms, 864 k-points, spin-polarised) on 4 vCPUs, summing to 25 min.", "r²SCAN single point, 3 runs (12 atoms, spin-polarised, light settings): from 6 s (160 k-points) to 17 s (168 k-points) on 16 vCPUs, summing to 33 s.", "r²SCAN relaxation, 5 runs (6 atoms): from 13 s (384 k-points, 7 steps) to 2.0 min (384 k-points, spin-polarised, 9 steps) on 4 vCPUs (Intel Xeon), summing to 4.7 min.", "r²SCAN relaxation, 2 runs (spin-polarised): 18 s (12 atoms, 192 k-points, 6 steps) and 30 s (6 atoms, 864 k-points, 5 steps) on 16 vCPUs (AMD EPYC).", "r²SCAN single point, 7 runs (spin-polarised, light settings): from 32 s to 3.7 min (both of those: 6 atoms, 320 k-points) on 4 vCPUs, summing to 8.8 min.", "r²SCAN single point with band energies (12 atoms, 480 k-points, bands at 214 k-points, spin-polarised): 1.9 min on 4 vCPUs (Intel Xeon Platinum 8488C).", "r²SCAN single point with density of states (12 atoms, 135 k-points, 1,080-point k-mesh for the density of states, spin-polarised): 12 s on 16 vCPUs (AMD EPYC).", "r²SCAN+SOC single point with density of states (12 atoms, 135 k-points, 1,080-point k-mesh for the density of states): 4.3 min on 16 vCPUs (AMD EPYC).", "Together these used 4.3 vCPU-hours."]}}